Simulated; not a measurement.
{"material": "amorphous SiO₂/largely crystalline HfO₂ with an oxide layer of 50% C and 50% Ta", "family": "dipole layers between amorphous silica and largely crystalline hafnia", "design": {"dopant": "Ta", "codopant": "C", "share": 50}, "added_cations_1e14_per_cm2": {"C": 3.63, "Ta": 3.63}, "method": "Learned potentials made this structure. NEP89 quenched the two films, and PET-MAD relaxed them, and then, with every mass set to 25 u, melted the middle of the stack at 5000 K, held it at 3200 K for 4.5 ps, cooled it to 1400 K in 9 ps and then to 100 K, and relaxed it. r²SCAN at 500 eV (PAW, Γ point, dipole correction) then relaxed it for up to 12 steps, towards 0.12 eV/Å. Atoms tagged 0 stayed where the potentials put them, and those tagged 2 moved as one body. The undoped stacks' and crystalline oxides' values were calculated beforehand in the DFT code, with the same PAW files. A threshold shift is the vacuum step of a blank, which is the same stack with a layer of HfO₂, less this stack's. In trials with C alone, no chain of bonds joined the silica to the hafnia in 12 of 16 cells. The shift of such a cell is that of two separate faces with the oxide between them, and not of a bonded gate stack. About half of the carbon was free CO₂.", "check_against_measurements": "This method missed its check: for six elements, differences between mean shifts were 0.32 V off, where 0.25 was allowed and predicting no change gives 0.44. That supports a large change's direction, and not its size. The other quantities are unchecked.", "limits": "There is no silicon channel, gate metal or fixed charge, and the layer was put at the interface by hand. The potentials have no explicit long-range electrostatics. PET-MAD's energies favour large dipoles more than r²SCAN's do, so it probably exaggerates differences between layers. The slab's free faces can set its gap. The melt's height is fixed by an assumed volume for each oxide, which the added thickness mostly repeats.", "note": "This is one small glass. Its step scatters from glass to glass by 0.6 to 1.2 V, depending on the layer, so only the mean of many is a prediction. A state's shares are as the DFT code divides it among the atoms, and another division would give other shares.", "zero_of_the_shifts": "The blank only adds HfO₂ to HfO₂, which should shift nothing, yet its vacuum step lies 0.26 ± 0.05 V from that of the stack with no layer, for an unknown cause. So the zero of these shifts is unsure by about that much, and those from the blank were mostly more negative than the measured ones.", "threshold_shift_of_all_cells_V": {"mean": -0.28, "standard_error": 0.088, "cells": 122, "mean_from_the_stack_with_no_layer": -0.017}, "r2SCAN": {"vacuum_step_hafnia_less_silica_eV": -2.158, "slab_gap_eV": 4.146, "highest_filled_state_shares": {"O": 0.96, "Si": 0.03, "Hf": 0.0, "Ta": 0.01, "C": 0.0}, "lowest_empty_state_shares": {"O": 0.39, "Si": 0.0, "Hf": 0.6, "Ta": 0.0, "C": 0.0}, "threshold_shift_V": 1.424, "largest_force_left_eV_per_angstrom": 0.066, "dopants": {"C": {"effective_coordination_number": 2.24, "oxygen_bond_angstrom": 1.191, "share_of_its_oxygens_on_Si": 0.0, "share_of_its_oxygens_on_Hf": 0.22}, "Ta": {"effective_coordination_number": 4.72, "oxygen_bond_angstrom": 1.919, "share_of_its_oxygens_on_Si": 0.25, "share_of_its_oxygens_on_Hf": 0.44}}, "Si_O_Si_bridges": 46, "oxygens_on_one_Si": 4, "O_O_bonds": 0}, "structure_from_the_learned_potentials": {"cell_angstrom": [10.5, 10.5, 30.0], "elements": "O O Si O O O O O O O Si O O O Si Si O O Si Si O O Si Si O O Si O Si Si O Si Si Si Si Si O Si Si O Si O Si O O O O O Si O O O O O O Si O O O O O O O Si O O Si O O O O O O Hf Hf Hf O O O Hf O O O O O Hf O O O Hf Hf Hf O O O Hf O O O O O Hf O O O O O O O Hf O O O O Hf O Hf O O Hf Hf O O O Hf O O O O O Hf O Hf Hf Hf Hf O Hf O O O Hf O Hf O O O O O O O Ta O O C C O C O O O O C Ta O Ta Ta O O O", "tags": "10100010110100101111011010000011100011111111101011110000100000100001011122112221211122111112122221211212212122121111121221112222222111121112222111111111111111111111111111", "positions_angstrom": [[8.549, 8.854, 9.989], [10.096, 2.97, 6.064], [1.217, 9.798, 11.294], [10.276, 7.886, 8.187], [8.275, 9.634, 7.543], [0.673, 5.413, 7.305], [8.416, 4.647, 10.435], [6.567, 9.819, 5.398], [1.124, 6.338, 9.762], [0.999, 0.735, 12.021], [7.968, 6.648, 6.412], [5.945, 6.292, 12.86], [10.433, 0.871, 7.608], [6.603, 4.826, 8.404], [6.463, 7.388, 11.794], [10.237, 1.318, 6.053], [3.966, 4.464, 13.008], [9.22, 2.523, 12.876], [8.315, 1.52, 11.923], [2.293, 5.642, 10.64], [8.426, 7.992, 5.557], [2.871, 2.261, 11.072], [5.508, 4.73, 12.648], [3.906, 7.888, 7.962], [3.513, 6.682, 10.91], [9.047, 0.356, 5.429], [1.273, 0.52, 8.439], [5.052, 3.951, 6.583], [8.095, 9.594, 5.93], [8.754, 8.41, 8.495], [5.876, 4.334, 11.088], [3.857, 8.267, 10.918], [3.028, 2.804, 9.548], [2.573, 0.771, 5.899], [4.541, 2.48, 7.034], [5.128, 10.182, 6.064], [2.67, 9.15, 11.59], [1.389, 2.306, 11.806], [8.947, 8.989, 11.537], [8.723, 10.485, 12.003], [6.892, 5.079, 10.014], [5.28, 8.5, 11.662], [2.386, 4.49, 13.372], [2.854, 4.416, 9.712], [1.724, 5.326, 12.126], [2.347, 10.496, 7.335], [8.731, 4.408, 14.827], [4.578, 6.407, 7.814], [9.393, 3.384, 10.052], [0.318, 3.149, 10.85], [6.703, 6.66, 10.364], [8.49, 2.052, 10.39], [7.896, 7.128, 7.982], [5.435, 1.147, 6.746], [3.135, 2.264, 6.238], [9.962, 4.317, 7.026], [6.974, 1.676, 12.803], [4.354, 2.448, 8.64], [2.32, 7.533, 7.724], [6.473, 6.124, 6.055], [8.878, 5.3, 6.302], [1.109, 0.936, 5.218], [4.05, 8.661, 9.368], [0.96, 6.769, 8.199], [9.624, 3.639, 8.472], [4.681, 8.892, 6.949], [5.628, 5.337, 7.206], [1.802, 2.014, 8.83], [3.78, 10.468, 5.14], [0.046, 8.746, 11.731], [1.676, 3.024, 13.232], [1.073, 10.046, 9.685], [5.761, 5.704, 22.85], [7.016, 2.202, 24.431], [8.499, 3.806, 19.593], [5.854, 2.386, 20.779], [8.484, 5.706, 23.036], [5.762, 2.203, 22.849], [5.724, 0.453, 24.806], [0.82, 9.174, 20.648], [5.722, 7.459, 24.806], [4.979, 7.303, 17.604], [9.991, 9.203, 19.086], [9.918, 7.558, 21.186], [0.469, 3.955, 24.798], [9.6, 7.454, 23.324], [2.39, 7.189, 17.233], [2.091, 2.082, 19.122], [9.852, 3.844, 21.205], [3.378, 0.519, 19.554], [8.864, 0.486, 19.206], [7.018, 9.201, 24.431], [7.441, 1.892, 19.707], [3.236, 2.205, 23.045], [5.764, 9.199, 22.848], [9.598, 3.954, 23.323], [0.47, 0.454, 24.798], [4.564, 7.489, 21.188], [8.486, 9.203, 23.037], [1.488, 4.896, 18.543], [7.005, 7.228, 20.542], [4.348, 7.457, 23.336], [2.18, 9.422, 19.07], [8.165, 7.452, 24.854], [2.91, 3.954, 24.858], [7.058, 1.966, 15.915], [5.722, 3.957, 24.806], [1.851, 3.993, 20.9], [8.163, 3.954, 24.85], [1.761, 9.203, 24.431], [4.493, 3.94, 21.181], [0.468, 7.454, 24.798], [2.001, 0.442, 21.064], [9.903, 2.262, 19.203], [5.712, 5.658, 20.731], [4.576, 2.289, 19.234], [0.756, 2.174, 20.721], [0.512, 5.698, 22.842], [6.443, 4.918, 18.875], [1.762, 5.702, 24.43], [7.017, 5.704, 24.431], [6.669, 8.939, 15.022], [9.9, 0.432, 21.094], [0.912, 8.684, 14.866], [9.599, 0.455, 23.325], [3.234, 9.207, 23.045], [2.909, 0.455, 24.86], [3.234, 5.706, 23.044], [0.508, 2.202, 22.843], [8.165, 0.453, 24.853], [4.35, 0.455, 23.337], [4.867, 0.483, 21.16], [3.375, 7.731, 18.977], [5.881, 9.036, 20.761], [8.644, 7.641, 19.412], [4.35, 3.957, 23.334], [1.816, 7.267, 20.343], [3.159, 3.846, 19.349], [6.576, 5.43, 16.116], [0.511, 9.2, 22.843], [8.482, 2.203, 23.037], [1.763, 2.204, 24.43], [2.908, 7.454, 24.859], [0.598, 5.65, 20.665], [7.073, 4.062, 21.077], [8.604, 4.059, 17.572], [10.493, 5.868, 16.416], [4.147, 1.694, 15.188], [7.878, 8.032, 12.298], [8.383, 7.386, 14.936], [8.225, 7.038, 17.593], [7.833, 2.853, 14.19], [4.08, 5.743, 19.409], [3.68, 4.511, 17.193], [7.517, 8.164, 14.98], [8.167, 1.328, 16.198], [9.426, 5.703, 19.548], [1.126, 9.584, 15.564], [7.54, 9.554, 19.788], [6.354, 3.944, 13.758], [2.171, 5.068, 14.875], [3.96, 0.562, 17.198], [4.059, 1.139, 16.189], [8.576, 5.472, 16.437], [9.083, 1.484, 15.332], [1.79, 5.542, 16.739], [5.324, 5.531, 17.464], [1.35, 10.486, 16.259], [4.654, 9.328, 19.239], [8.297, 0.606, 17.236]]}, "structure_after_r2SCAN": {"cell_angstrom": [10.5, 10.5, 30.0], "elements": "O O Si O O O O O O O Si O O O Si Si O O Si Si O O Si Si O O Si O Si Si O Si Si Si Si Si O Si Si O Si O Si O O O O O Si O O O O O O Si O O O O O O O Si O O Si O O O O O O Hf Hf Hf O O O Hf O O O O O Hf O O O Hf Hf Hf O O O Hf O O O O O Hf O O O O O O O Hf O O O O Hf O Hf O O Hf Hf O O O Hf O O O O O Hf O Hf Hf Hf Hf O Hf O O O Hf O Hf O O O O O O O Ta O O C C O C O O O O C Ta O Ta Ta O O O", "tags": "10100010110100101111011010000011100011111111101011110000100000100001011122112221211122111112122221211212212122121111121221112222222111121112222111111111111111111111111111", "positions_angstrom": [[8.536, 8.829, 9.995], [10.096, 2.97, 6.064], [1.214, 9.758, 11.281], [10.276, 7.886, 8.187], [8.275, 9.634, 7.543], [0.673, 5.413, 7.305], [8.374, 4.554, 10.454], [6.567, 9.819, 5.398], [1.115, 6.338, 9.76], [0.999, 0.688, 12.019], [7.968, 6.648, 6.412], [5.958, 6.212, 12.864], [10.433, 0.871, 7.608], [6.603, 4.826, 8.404], [6.464, 7.328, 11.808], [10.237, 1.318, 6.053], [3.896, 4.47, 12.956], [9.123, 2.438, 12.845], [8.278, 1.442, 11.846], [2.269, 5.626, 10.634], [8.426, 7.992, 5.557], [2.866, 2.231, 11.069], [5.448, 4.677, 12.61], [3.906, 7.888, 7.962], [3.499, 6.649, 10.922], [9.047, 0.356, 5.429], [1.273, 0.52, 8.439], [5.052, 3.951, 6.583], [8.095, 9.594, 5.93], [8.754, 8.41, 8.495], [5.818, 4.298, 11.051], [3.86, 8.228, 10.924], [3.027, 2.787, 9.549], [2.573, 0.771, 5.899], [4.541, 2.48, 7.034], [5.128, 10.182, 6.064], [2.669, 9.114, 11.587], [1.375, 2.256, 11.785], [8.945, 8.933, 11.539], [8.714, 10.422, 12.018], [6.872, 5.037, 10.012], [5.276, 8.435, 11.693], [2.324, 4.462, 13.327], [2.834, 4.396, 9.722], [1.652, 5.304, 12.1], [2.347, 10.496, 7.335], [8.617, 4.203, 14.779], [4.578, 6.407, 7.814], [9.375, 3.324, 10.034], [0.288, 3.089, 10.848], [6.711, 6.615, 10.377], [8.505, 1.959, 10.32], [7.896, 7.128, 7.982], [5.435, 1.147, 6.746], [3.135, 2.264, 6.238], [9.962, 4.317, 7.026], [6.878, 1.595, 12.641], [4.354, 2.448, 8.64], [2.32, 7.533, 7.724], [6.473, 6.124, 6.055], [8.878, 5.3, 6.302], [1.109, 0.936, 5.218], [4.065, 8.636, 9.381], [0.96, 6.769, 8.199], [9.624, 3.639, 8.472], [4.681, 8.892, 6.949], [5.628, 5.337, 7.206], [1.796, 2.011, 8.832], [3.78, 10.468, 5.14], [0.048, 8.7, 11.722], [1.638, 2.989, 13.209], [1.077, 10.032, 9.678], [5.684, 5.537, 22.763], [6.938, 2.035, 24.344], [8.404, 3.63, 19.524], [5.756, 2.214, 20.69], [8.407, 5.54, 22.95], [5.684, 2.036, 22.762], [5.646, 0.287, 24.719], [0.716, 9.003, 20.556], [5.645, 7.292, 24.719], [4.874, 7.125, 17.525], [9.896, 9.042, 18.982], [9.822, 7.402, 21.09], [0.392, 3.788, 24.711], [9.523, 7.288, 23.238], [2.249, 7.048, 17.18], [1.993, 1.926, 19.058], [9.765, 3.672, 21.12], [3.27, 0.349, 19.485], [8.762, 0.319, 19.117], [6.941, 9.034, 24.344], [7.362, 1.714, 19.673], [3.159, 2.038, 22.959], [5.687, 9.033, 22.761], [9.521, 3.788, 23.236], [0.392, 0.287, 24.712], [4.475, 7.328, 21.1], [8.408, 9.037, 22.951], [1.386, 4.775, 18.544], [6.899, 7.059, 20.417], [4.271, 7.29, 23.249], [2.082, 9.253, 18.999], [8.088, 7.286, 24.768], [2.833, 3.788, 24.771], [6.88, 1.833, 15.875], [5.645, 3.79, 24.72], [1.762, 3.818, 20.85], [8.086, 3.788, 24.763], [1.684, 9.037, 24.344], [4.401, 3.771, 21.095], [0.391, 7.288, 24.712], [1.905, 0.277, 20.989], [9.81, 2.086, 19.118], [5.624, 5.492, 20.643], [4.482, 2.11, 19.145], [0.657, 2.009, 20.638], [0.435, 5.532, 22.755], [6.324, 4.727, 18.8], [1.685, 5.536, 24.343], [6.94, 5.538, 24.344], [7.024, 8.931, 15.094], [9.804, 0.261, 21.007], [-0.055, 9.089, 15.232], [9.522, 0.289, 23.238], [3.156, 9.04, 22.959], [2.832, 0.288, 24.774], [3.157, 5.539, 22.957], [0.431, 2.036, 22.757], [8.088, 0.286, 24.766], [4.273, 0.289, 23.25], [4.774, 0.314, 21.08], [3.29, 7.57, 18.897], [5.79, 8.873, 20.669], [8.549, 7.476, 19.311], [4.273, 3.79, 23.247], [1.728, 7.111, 20.28], [3.064, 3.677, 19.296], [6.467, 5.237, 16.068], [0.434, 9.033, 22.757], [8.405, 2.037, 22.95], [1.686, 2.037, 24.343], [2.831, 7.288, 24.772], [0.519, 5.48, 20.557], [6.975, 3.898, 20.998], [8.487, 3.858, 17.51], [10.387, 5.648, 16.389], [3.794, 1.712, 15.201], [7.881, 7.973, 12.308], [8.369, 7.059, 14.819], [8.132, 6.859, 17.503], [7.674, 2.683, 14.11], [3.986, 5.577, 19.332], [3.539, 4.332, 17.145], [7.692, 8.002, 14.966], [7.952, 1.128, 16.104], [9.321, 5.533, 19.48], [0.372, 9.956, 15.871], [7.457, 9.385, 19.719], [6.217, 3.805, 13.713], [2.106, 5.03, 14.832], [3.696, 0.357, 17.082], [3.749, 1.053, 16.142], [8.469, 5.264, 16.367], [8.816, 1.166, 15.171], [1.691, 5.391, 16.704], [5.198, 5.345, 17.393], [0.825, 10.807, 16.522], [4.564, 9.172, 19.151], [8.126, 0.458, 17.174]]}, "run_times": ["melt and quench of 2 cells with the learned potential PET-MAD, 64 runs (170 atoms): 2,721 to 7,234 s each on 4 vCPUs (AMD EPYC, Intel Xeon).", "r²SCAN relaxation, 125 runs (170 atoms): 143 to 1,451 s each on 16 vCPUs (AMD EPYC, Intel Xeon).", "HSE06 single point, 4 runs (170 atoms): 526 to 774 s each on 16 vCPUs (AMD EPYC, Intel Xeon)."]}